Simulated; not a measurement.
{"formula": "CaNiTa2N4", "space_group": "Cmcm", "property": "orbital make-up of the electronic states", "method": {"name": "r²SCAN, with Löwdin's projections of the states", "program": "our DFT code", "known_error": "In our tests on 61 crystals, our DFT code and VASP agreed within 0.05 eV on a centre and 1 point on a share nine times in ten, but another choice of orbitals often changes a share by 10 to 60% of itself, and typically moves a centre by 0.1 eV, or by 0.3 for an early metal's d and 0.7 for a metal's p."}, "notes": ["Our DFT code projects the states on free atoms' orbitals, made orthogonal by Löwdin's method, and our own script averages over energy, so counts and shares are approximate.", "A shell's centre is the mean energy of the middle 80% of its filled states, over all its element's atoms, and its marks are the means around their 10% and 90% points. Its count includes its share of the bonds, so a formally empty shell has one too.", "What a shell has below the lowest energy that is counted, as in the 2s bands of N, O and F, is left out, so its count can be short.", "Energies are from the Fermi level, and states are counted down to −12 eV. A shell may have gaps between its marks, so its centre is a mean and needn't be a level. Weight in a distant band can pull a mark far out, and the centre too.", "Densities of states are of both spins, and are converged to about 5%, except beside narrow peaks and in dips. Those at the Fermi level are averaged over about 0.1 eV, so beside a steep edge they take in its tail.", "The rest of the states lies in shells that aren't named, such as most elements' outer s, or in no orbital, as between the atoms. Most metals' empty p shells aren't projected on, so their neighbours' counts and shares take in part of that weight.", "The empty d shell of Ca is projected on for the shares, and not for the counts.", "The d shell of Ca is wide enough to take in part of the neighbours' states, so its weight at the Fermi level can be too high.", "These states are calculated without spin–orbit coupling, which would split Ta 5d."], "values": {"filled_shells": {"Ni 3d": {"electrons_per_atom": 8.6, "centre_eV": -2.64, "lower_mark_eV": -5.5, "upper_mark_eV": -0.7}, "Ta 5d": {"electrons_per_atom": 3.0, "centre_eV": -4.8, "lower_mark_eV": -7.1, "upper_mark_eV": -1.2}, "N 2p": {"electrons_per_atom": 4.3, "centre_eV": -4.78, "lower_mark_eV": -6.9, "upper_mark_eV": -1.6}}, "states_at_the_fermi_level_per_eV_per_atom": 0.25, "mean_states_per_eV_per_atom_in_ranges_from_the_fermi_level": {"−1.5 to 0 eV": 0.45, "−0.3 to 0 eV": 0.29, "0 to 0.3 eV": 0.23, "0 to 1.5 eV": 0.17}, "shares_at_the_fermi_level_percent": {"Ni 3d": 42, "N 2p": 32, "Ta 5d": 20, "Ca 3d": 3, "the rest": 4}, "states_at_the_fermi_level_per_eV_per_atom_of_its_element": {"Ca 3d": 0.052, "Ni 3d": 0.83, "Ta 5d": 0.2, "N 2p": 0.16}}, "structure": {"cell": {"a": 3.127, "b": 10.517, "c": 10.811}, "sites": [["Ca", "4c", 0, 0.1089, 0.25], ["Ni", "4c", 0, 0.8387, 0.25], ["Ta", "8f", 0, 0.3686, 0.0615], ["N", "4a", 0, 0, 0], ["N", "4c", 0, 0.4453, 0.25], ["N", "8f", 0, 0.2678, 0.6051]], "relaxed_in": "r²SCAN", "starting_structure": "a calculated one from the Alexandria database"}, "ground_state": {"method": "r²SCAN", "program": "our DFT code", "energy_above_hull_meV_per_atom": 119, "magnetic_order": "none"}, "notes_on_the_results": {"notes": ["Within 1.5 eV of the Fermi level the density of states, per eV and atom and averaged over about 0.1 eV, is highest (0.72) at −1.35 eV. It stays above half of that from −2.43 to −0.68 eV, which reaches beyond those 1.5 eV. Within 1.5 eV of the Fermi level it is lowest (0.065) at +0.80 eV."]}, "run_times": {"this_property": ["Our DFT code, r²SCAN single point with density of states, 2 runs (16 atoms, 576 k-points, 2,904-point k-mesh for the density of states): 38 s each on 16 vCPUs (AMD EPYC).", "Of these, the runs added for the analysis of the shells (methods run: r²SCAN) used 10 vCPU-minutes.", "Of these, the runs added for the analysis of the Fermi level (methods run: r²SCAN) used 10 vCPU-minutes.", "A calculation may also rest on runs that weren't added for it."]}}